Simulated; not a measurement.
{"formula": "CuGeTeO6", "space_group": "C2/c", "property": "magnetic ground state among collinear orders", "method": {"name": "r²SCAN", "program": "dft", "known_error": "On insulators without a U in our tests, it told rightly whether a magnet has a net moment or is an antiferromagnet in 124 of 135, missed measured ordered moments by 0.4 μB on average, and gave an order to 9 of 22 that really have none. Its competing phases and elements may have used one too. Put on one zero, their energies agreed within 0.13 meV per atom in nine of ten, but about one magnetic run in fifty ended in another state."}, "notes": ["The moments are spins alone, and a site's is that within a sphere whose radius is about 0.4 of its atom's shortest bond.", "A label such as O3 counts that element's sites, in the structure's order.", "The values with spin–orbit coupling rest on a further run, with no atom moved and the spins started along c. All the others leave it out."], "caution": "Some of these results are doubtful; see the notes after them.", "structure": {"cell": {"a": 4.943, "b": 8.72, "c": 9.038, "beta": 91.68}, "sites": [["Cu", "4a", 0, 0, 0], ["Ge", "4e", 0, 0.3608, 0.25], ["Te", "4e", 0, 0.6926, 0.25], ["O", "8f", 0.1495, 0.4781, 0.8649], ["O", "8f", 0.182, 0.21, 0.361], ["O", "8f", 0.1826, 0.1509, 0.8696]], "relaxed_in": "r²SCAN", "starting_structure": "a calculated one from the Alexandria database"}, "values": {"magnetic_order": "antiferromagnetic", "kind_of_order_is_decided_in_this_method": true, "net_moment_μB_per_formula_unit": 0.0, "site_moments_μB": {"Cu": [0.72, -0.72], "O3": [0.06, -0.06], "O1": [0.04, -0.04]}, "with_spin_orbit": {"sizes_of_spin_moments_μB": {"Cu": 0.72}}, "without_it_on_the_same_k_points": {"sizes_of_spin_moments_μB": {"Cu": 0.72}}, "list_of_orders": [{"order": "spins opposed in half of the Cu–Cu pairs at 4.46 Å and 2/3 at 4.98 Å", "energy_meV_per_magnetic_atom": -10.9}, {"order": "the ground state's order (spins opposed in all of the Cu–Cu pairs at 4.46 Å and 2/3 at 4.98 Å)", "energy_meV_per_magnetic_atom": -7.7}, {"order": "parallel spins", "energy_meV_per_magnetic_atom": 0}, {"order": "spins opposed in none of the Cu–Cu pairs at 4.46 Å and 2/3 at 4.98 Å", "energy_meV_per_magnetic_atom": 0.7}]}, "ground_state": {"method": "r²SCAN", "program": "dft", "energy_above_hull_meV_per_atom": 36}, "notes_on_the_results": {"notes": ["By their coarse meshes of k-points, the list's energies can be several meV off.", "The crystal's relaxation began in space group P-31c with 18 atoms in the primitive cell, and didn't keep that symmetry.", "Spins are opposed in all of the Cu–Cu pairs at 4.52 Å and in none at 4.94 Å. The spins form alternating (011) layers, 3.1 Å apart.", "This is the lowest state found from 14 collinear starts. The list's distances and energies, per Cu, are from rougher runs with fewer k-points, on the structure to which parallel spins first relaxed. With the two compared states relaxed and with the full k-points, this state lies 5.5 meV per Cu below parallel spins. The order that is lowest in the list ends 3.8 meV per Cu above this one. The list leaves out further states, from −2.2 up. In the list, the state at 0 is a metal.", "The starting structure's symmetry leaves electrons in a partly filled degenerate level, which this order's lower symmetry splits. Parallel spins weren't found with the same distortion, so the small difference between the two may hold more than a coupling of the spins.", "Without a U, the gap in r²SCAN of a compound with moments on an open d shell can be several times too narrow."]}}